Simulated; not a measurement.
{"formula": "RbBS3", "space_group": "P2_1/c", "property": "point defect", "of": {"defect": "Rb vacancy"}, "method": {"name": "r²SCAN supercell at one k-point, searched from several starting structures in PBEsol, corrected for its size, and set against HSE06's band edges", "program": "VASP 6.6.1, with our DFT code for the band edges and the permittivity, and pydefect 0.10.1 for the correction", "known_error": "This sort of defect wasn't checked systematically, but donors' levels deeper than 0.1 eV were 0.4 eV from measured ones on average, and anion vacancies' 0.6 eV, and localised holes were up to 0.8 eV too deep; formation energies were 0.5 eV off for Schottky and Frenkel pairs, nearly all in halides, and a like calculation of neutral oxygen vacancies was 0.8 eV off."}, "notes": ["Charges from +3 to −1 were calculated, in a supercell of 60 atoms whose images lie 10.3 Å apart. There, at one mean-value k-point, away from Γ, VASP relaxed eight defect structures with PBEsol, and then, with r²SCAN, the best at each charge that the defect held. A relaxation stops, often at its first step in the second functional, once it is predicted to gain under 4 meV more in the first or 8 meV in the second, and that gain is counted. One that runs out of steps may have up to 50 meV left. The size correction (after Kumagai and Oba) uses a static permittivity of 5.9 to 9.0 by axis.", "The remaining notes are on the crystal's structure and ground state.", "The gap in r²SCAN is typically 20 to 30% too narrow, by our tests."], "caution": "Some of these results are doubtful; see the notes after them.", "structure": {"cell": {"a": 7.128, "b": 11.925, "c": 5.83, "beta": 105.04}, "sites": [["Rb", "4e", 0.2412, 0.0802, 0.2976], ["B", "4e", 0.2084, 0.7317, 0.1839], ["S", "4e", 0.0557, 0.6962, 0.8731], ["S", "4e", 0.31, 0.5972, 0.348], ["S", "4e", 0.4337, 0.6772, 0.6689]], "relaxed_in": "r²SCAN", "starting_structure": "a measured one from the Crystallography Open Database"}, "values": {"host_band_gap_eV": 3.47, "stable_charges": [0, -1], "further_charges_may_be_stable": true, "transition_levels": [{"charges": "0/-1", "above_valence_band_eV": 0.89, "below_conduction_band_eV": 2.58, "kind": "hole localised at the defect"}], "formation_energy_with_fermi_level_at_valence_band_top_eV": {"0": 0.7, "-1": 1.59}, "formation_energy_with_fermi_level_in_mid_gap_eV": -0.15, "growth_for_these_energies": {"favours_the_defect": "most", "chemical_potentials_from_elements_at_0_K_eV": {"Rb": -2.65}, "in_equilibrium_with": ["solid Rb₂B₂S₇ (structure by analogy)", "solid Rb₂B₄S₇ (structure by analogy)"]}, "opposite_growth": {"chemical_potentials_from_elements_at_0_K_eV": {"Rb": -2.22}, "in_equilibrium_with": ["solid RbBS₂ from the Materials Project", "solid Rb₂S₅ from the Materials Project"], "adds_to_formation_energy_eV": 0.43}, "unpaired_electrons": {"0": 1, "-1": 0}, "capture_of_a_carrier": {"charge_before": 0, "captures": "electron", "zero_phonon_line_eV": 2.58, "relaxation_energy_eV": 0.68, "mean_phonon_energy_meV": 43, "huang_rhys_factor": 15.7, "classical_barrier_to_nonradiative_capture_eV": 1.34, "emission_peak_if_radiative_eV": 1.91, "emission_width_at_300_K_eV": 0.49}}, "ground_state": {"method": "r²SCAN", "program": "our DFT code", "energy_above_hull_meV_per_atom": 0, "magnetic_order": "none"}, "notes_on_the_results": {"notes": ["Aligned by the mean electrostatic potential, HSE06's valence-band top lies 0.46 eV below r²SCAN's, and its conduction-band bottom 0.32 eV above r²SCAN's, whose gap is 2.69 eV with the supercell's settings. Unless it is said below, a deep level stays put while those edges move, so its depth changes by that edge's shift.", "At the level (0/−1) the hole is localised on a bonded pair of S that were 2.07 Å apart. Its energy is taken from the orbital that it empties, in the distorted cell with that orbital filled, since r²SCAN would spread it out, and moves with the valence-band top from r²SCAN to HSE06. It isn't known whether the defect can turn positive, since no starting structure put a second hole into the first one's distortion.", "At a charge of −1, its 10 nearest S (at first 3.39 to 3.80 Å away) move about 0.05 Å outwards, and its nearest B (at first 3.71 Å away) moves about 0.05 Å outwards. At a charge of 0 the defect has the localised hole. It is shared by two S that were already bonded, and hold 38% and 34% of its orbital. Their bond shortens from 2.07 to 1.99 Å. The first S's bond to B, of 1.96 Å, lengthens by 0.04 Å, and its 3 bonds to Rb, of 3.53 to 3.60 Å, lengthen by between 0.00 and 0.37 Å.", "At a charge of 0 the defect can capture an electron from the conduction-band bottom, which frees 2.58 eV. The atoms then move, by 4.6 amu^½ Å in mass-weighted distance, and give 0.68 eV to phonons, so the emission peaks at 1.91 eV. Of that relaxation, 0.21 eV is the correction for the cell's size, mostly for the ions' polarisation beyond it. The motion and its forces are only those within the cell. By the forces that set off that motion, the phonons' mean energy is 43 meV, and so the Huang–Rhys factor is 16. That makes the band 0.40 eV wide at half its height in the cold, and 0.49 eV at 300 K. The two states' parabolas cross 1.3 eV up, which is the classical barrier to capture without light. Any error in HSE06's gap passes into these energies. Stiff modes rule the phonons' mean energy, so the Huang–Rhys factor is a lower bound. The electron is taken from its band's edge, though by this method it first traps itself in this crystal, by 1.38 eV, which would lower the zero-phonon line by as much. In our tests in GaN, this method's emission peaks were 0.15 to 0.9 eV too low.", "By this method a hole also traps itself in the perfect crystal, by 0.26 eV, so no more than the rest of its depth binds it to the defect.", "With the Fermi level less than 1.88 eV below the conduction-band bottom its energy is below zero, so it would form until it had pushed the Fermi level back.", "HSE06 often makes so wide a gap too narrow, by a few tenths of an eV or, in the widest, by over 2 eV, so levels may lie further from one edge or both than is given, and one just inside the true gap may be missed. The edges' error also passes into the formation energies of charged states, and of those with a shallow or localised carrier."]}, "run_times": {"this_property": ["Our DFT code, r²SCAN single point (20 atoms, 24 k-points): 10 s on 4 vCPUs (Intel Xeon).", "Our DFT code, HSE06 single point with band energies (20 atoms, 24 k-points, bands at 4 k-points): 93 s on 32 vCPUs (AMD EPYC).", "Our DFT code, r²SCAN single point with band energies (20 atoms, 40 k-points, bands at 4 k-points): 23 s on 4 vCPUs (AMD EPYC).", "Our DFT code, r²SCAN DFPT Γ-point phonons, permittivity and Born charges with their ground state (20 atoms, 40 k-points, further k-points of its own for the field's response): 43 s on 16 vCPUs (AMD EPYC).", "pydefect, finite-size charge corrections, 23 runs: 2 to 4 s each on 4 vCPUs, summing to 61 s.", "Its runs, timed or not, include those on the perfect crystal, and any on an element, but not those behind its hull of competing phases."]}}